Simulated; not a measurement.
{"material": "amorphous SiO₂/largely crystalline HfO₂ with an oxide layer of 75% V and 25% Lu", "family": "dipole layers between amorphous silica and largely crystalline hafnia", "design": {"dopant": "Lu", "codopant": "V", "share": 75}, "added_cations_1e14_per_cm2": {"Lu": 1.81, "V": 5.44}, "method": "Learned potentials made this structure. NEP89 quenched the two films, and PET-MAD relaxed them, and then, with every mass set to 25 u, melted the middle of the stack at 5000 K, held it at 3200 K for 4.5 ps, cooled it to 1400 K in 9 ps and then to 100 K, and relaxed it. r²SCAN at 500 eV (PAW, Γ point, dipole correction) then relaxed it for up to 12 steps, towards 0.12 eV/Å. Atoms tagged 0 stayed where the potentials put them, and those tagged 2 moved as one body. The undoped stacks' and crystalline oxides' values were calculated beforehand in the DFT code, with the same PAW files. A threshold shift is the vacuum step of a blank, which is the same stack with a layer of HfO₂, less this stack's.", "check_against_measurements": "This method missed its check: for six elements, differences between mean shifts were 0.32 V off, where 0.25 was allowed and predicting no change gives 0.44. That supports a large change's direction, and not its size. The other quantities are unchecked. No measured shift was compared for Lu. No measured shift was compared for V.", "limits": "There is no silicon channel, gate metal or fixed charge, and the layer was put at the interface by hand. The potentials have no explicit long-range electrostatics. PET-MAD's energies favour large dipoles more than r²SCAN's do, so it probably exaggerates differences between layers. The slab's free faces can set its gap. The melt's height is fixed by an assumed volume for each oxide, which the added thickness mostly repeats.", "note": "This is one small glass. Its step scatters from glass to glass by 0.6 to 1.2 V, depending on the layer, so only the mean of many is a prediction. A state's shares are as the DFT code divides it among the atoms, and another division would give other shares.", "zero_of_the_shifts": "The blank only adds HfO₂ to HfO₂, which should shift nothing, yet its vacuum step lies 0.26 ± 0.05 V from that of the stack with no layer, for an unknown cause. So the zero of these shifts is unsure by about that much, and those from the blank were mostly more negative than the measured ones. This layer's mean shift is negative from the blank and positive from the stack with no layer, so the calculation doesn't show which way it moves a threshold.", "threshold_shift_of_all_cells_V": {"mean": -0.112, "standard_error": 0.066, "cells": 127, "mean_from_the_stack_with_no_layer": 0.15}, "r2SCAN": {"vacuum_step_hafnia_less_silica_eV": -2.207, "slab_gap_eV": 1.694, "highest_filled_state_shares": {"O": 0.93, "Si": 0.07, "Hf": 0.0, "Lu": 0.0, "V": 0.0}, "lowest_empty_state_shares": {"O": 0.25, "Si": 0.01, "Hf": 0.02, "Lu": 0.0, "V": 0.72}, "threshold_shift_V": 0.682, "largest_force_left_eV_per_angstrom": 0.847, "dopants": {"Lu": {"effective_coordination_number": 5.77, "oxygen_bond_angstrom": 2.192, "share_of_its_oxygens_on_Si": 0.25, "share_of_its_oxygens_on_Hf": 0.42}, "V": {"effective_coordination_number": 3.83, "oxygen_bond_angstrom": 1.717, "share_of_its_oxygens_on_Si": 0.4, "share_of_its_oxygens_on_Hf": 0.4}}, "Si_O_Si_bridges": 41, "oxygens_on_one_Si": 13, "O_O_bonds": 0}, "structure_from_the_learned_potentials": {"cell_angstrom": [10.5, 10.5, 30.0], "elements": "O Si Si O O O Si O O O O Si O Si Si O Si Si O O O Si Si O O O O O O O O O Si O O O Si Si O O O Si O O O O Si O Si O Si O O O O Si O O Si Si O O Si Si O O Si O Si O O O Hf O O Hf O O Hf O O O Hf Hf Hf O O Hf O O Hf O O Hf O O O Hf O O O O O O Hf Hf O O O O O O O O O O O Hf Hf O O O O O O Hf Hf O O Hf O O Hf Hf Hf O O O O Hf O Hf Hf Hf O Lu O O O O V V O O V Lu O V O V V O O O O O O O O O", "tags": "11011110011110101111101110110111100101000000001100000110011111001001000012212211222112212211122211111112211121121222122111212212221122222111122111111111111111111111111111", "positions_angstrom": [[1.5, 2.642, 9.868], [1.837, 8.104, 9.543], [0.545, 3.571, 8.984], [10.217, 9.024, 13.524], [0.041, 4.734, 10.131], [5.767, 1.801, 11.127], [3.017, 2.366, 10.388], [4.433, 6.752, 5.397], [5.133, 9.379, 5.893], [9.699, 6.782, 12.105], [4.889, 5.575, 9.597], [10.089, 6.242, 10.602], [7.782, 8.375, 12.923], [8.955, 9.348, 7.034], [5.991, 3.441, 14.433], [5.259, 4.156, 5.453], [9.119, 3.209, 14.579], [7.368, 8.54, 14.488], [9.427, 4.583, 15.515], [2.94, 1.103, 11.347], [9.115, 1.454, 10.292], [8.358, 6.497, 8.287], [3.334, 10.057, 11.709], [5.806, 3.855, 12.874], [2.848, 0.569, 6.994], [4.256, 7.725, 7.834], [8.692, 6.505, 9.832], [9.077, 3.262, 12.846], [6.817, 6.023, 8.211], [3.893, 3.548, 11.086], [7.626, 6.256, 17.289], [6.831, 10.021, 14.783], [6.357, 0.325, 11.315], [9.848, 2.943, 8.01], [9.446, 10.3, 8.248], [1.189, 7.263, 14.654], [4.066, 5.213, 5.831], [3.942, 0.87, 7.992], [5.896, 3.523, 7.863], [5.955, 1.586, 5.938], [10.474, 4.151, 5.72], [6.244, 3.152, 6.317], [1.408, 8.662, 8.071], [2.59, 8.597, 5.83], [10.284, 9.016, 6.108], [8.441, 7.936, 7.607], [5.512, 3.369, 11.364], [9.377, 9.326, 10.947], [6.064, 0.06, 6.551], [7.864, 3.404, 6.131], [1.165, 8.214, 6.537], [2.559, 4.74, 5.383], [1.379, 4.453, 7.887], [7.188, 10.249, 10.013], [2.653, 9.821, 13.113], [1.242, 4.994, 6.335], [0.971, 6.608, 6.366], [2.606, 6.68, 9.484], [9.314, 8.385, 12.315], [8.822, 10.385, 9.81], [5.02, 9.928, 11.634], [6.6, 4.038, 10.325], [9.262, 3.897, 6.795], [3.867, 6.323, 8.624], [2.685, 9.166, 10.441], [5.434, 0.229, 8.051], [4.122, 8.143, 6.236], [0.516, 7.495, 10.199], [6.134, 4.733, 8.925], [9.126, 5.378, 7.437], [7.634, 10.082, 6.394], [3.843, 5.244, 7.43], [2.111, 4.918, 20.482], [5.622, 7.5, 22.8], [5.621, 10.223, 22.606], [9.063, 9.783, 20.489], [9.122, 7.499, 22.798], [7.374, 5.013, 24.561], [0.432, 7.384, 19.051], [9.035, 8.126, 18.998], [9.124, 10.222, 22.607], [0.371, 2.572, 24.611], [9.122, 3.72, 24.188], [9.343, 4.652, 20.512], [7.355, 1.753, 18.904], [3.871, 5.014, 24.561], [9.12, 2.248, 22.798], [2.1, 6.418, 16.209], [3.871, 7.822, 24.613], [7.372, 2.572, 24.617], [7.199, 7.239, 19.14], [7.31, 8.638, 20.751], [0.394, 6.175, 20.879], [9.123, 8.969, 24.19], [0.372, 7.821, 24.613], [0.373, 10.264, 24.564], [8.648, 8.108, 15.404], [3.884, 7.416, 19.131], [6.151, 7.505, 14.884], [0.807, 2.758, 17.382], [3.823, 6.171, 20.924], [5.643, 8.471, 18.845], [0.39, 8.813, 20.559], [0.371, 5.014, 24.561], [2.123, 3.719, 24.188], [4.025, 1.953, 19.257], [7.627, 0.677, 12.383], [7.337, 0.744, 20.894], [7.372, 10.262, 24.564], [0.329, 0.748, 21.005], [3.64, 3.627, 20.403], [9.124, 4.973, 22.604], [9.029, 0.491, 18.89], [2.123, 10.222, 22.607], [5.623, 4.974, 22.605], [5.623, 2.248, 22.801], [0.643, 3.612, 20.433], [5.623, 3.72, 24.188], [7.372, 6.384, 23.088], [10.033, 1.966, 14.876], [7.447, 5.761, 20.704], [2.166, 5.976, 18.731], [2.123, 2.248, 22.799], [2.203, 0.966, 19.11], [3.872, 2.572, 24.614], [3.872, 1.133, 23.089], [5.454, 4.734, 20.491], [7.373, 7.821, 24.615], [2.121, 4.973, 22.605], [2.122, 8.969, 24.189], [5.927, 3.094, 19.538], [3.862, 8.814, 20.653], [0.371, 6.384, 23.087], [5.623, 8.97, 24.19], [0.371, 1.133, 23.088], [2.122, 7.5, 22.797], [3.872, 10.263, 24.565], [4.016, 6.903, 16.928], [3.921, 0.838, 21.021], [2.109, 9.985, 20.463], [9.715, 5.417, 18.637], [7.371, 1.134, 23.09], [3.872, 6.384, 23.087], [5.643, 9.868, 20.525], [6.94, 1.293, 16.955], [0.168, 1.895, 19.207], [0.376, 7.227, 16.957], [0.565, 9.66, 15.876], [5.53, 4.745, 15.351], [8.723, 2.94, 19.915], [2.19, 2.932, 16.462], [10.436, 8.263, 15.302], [5.186, 2.092, 14.794], [2.156, 8.535, 18.819], [9.067, 1.692, 12.045], [1.108, 0.419, 14.17], [5.471, 5.97, 18.998], [4.958, 6.402, 15.466], [3.564, 2.865, 17.517], [5.893, 0.71, 15.746], [8.739, 4.977, 17.145], [3.671, 6.453, 14.501], [10.479, 1.002, 12.426], [5.542, 0.65, 18.999], [7.511, 3.118, 14.803], [2.324, 1.792, 15.267], [4.674, 10.455, 16.42], [3.889, 2.01, 9.074], [7.982, 3.62, 17.618], [2.065, 4.559, 15.801]]}, "structure_after_r2SCAN": {"cell_angstrom": [10.5, 10.5, 30.0], "elements": "O Si Si O O O Si O O O O Si O Si Si O Si Si O O O Si Si O O O O O O O O O Si O O O Si Si O O O Si O O O O Si O Si O Si O O O O Si O O Si Si O O Si Si O O Si O Si O O O Hf O O Hf O O Hf O O O Hf Hf Hf O O Hf O O Hf O O Hf O O O Hf O O O O O O Hf Hf O O O O O O O O O O O Hf Hf O O O O O O Hf Hf O O Hf O O Hf Hf Hf O O O O Hf O Hf Hf Hf O Lu O O O O V V O O V Lu O V O V V O O O O O O O O O", "tags": "11011110011110101111101110110111100101000000001100000110011111001001000012212211222112212211122211111112211121121222122111212212221122222111122111111111111111111111111111", "positions_angstrom": [[1.474, 2.614, 9.884], [1.829, 8.066, 9.522], [0.545, 3.571, 8.984], [10.111, 8.794, 13.476], [0.047, 4.693, 10.124], [5.847, 1.678, 10.983], [2.984, 2.278, 10.382], [4.433, 6.752, 5.397], [5.133, 9.379, 5.893], [9.698, 6.614, 12.089], [4.892, 5.58, 9.599], [10.104, 6.185, 10.574], [7.687, 8.089, 12.819], [8.955, 9.348, 7.034], [5.943, 2.987, 14.281], [5.259, 4.156, 5.453], [9.043, 2.771, 14.342], [7.24, 7.989, 14.37], [9.627, 3.964, 15.306], [2.969, 1.018, 11.357], [9.068, 1.283, 10.341], [8.358, 6.497, 8.287], [3.372, 9.955, 11.639], [5.803, 3.61, 12.808], [2.917, 0.611, 6.826], [4.256, 7.725, 7.834], [8.705, 6.484, 9.824], [9.136, 3.036, 12.687], [6.817, 6.023, 8.211], [3.92, 3.441, 11.029], [7.705, 5.463, 17.016], [6.302, 9.25, 14.764], [6.39, 0.193, 11.259], [9.848, 2.943, 8.01], [9.446, 10.3, 8.248], [1.122, 6.962, 14.388], [4.066, 5.213, 5.831], [3.934, 0.849, 7.915], [5.896, 3.523, 7.863], [5.955, 1.586, 5.938], [10.474, 4.151, 5.72], [6.244, 3.152, 6.317], [1.408, 8.662, 8.071], [2.59, 8.597, 5.83], [10.284, 9.016, 6.108], [8.441, 7.936, 7.607], [5.535, 3.224, 11.261], [9.307, 9.167, 10.92], [6.064, 0.06, 6.551], [7.864, 3.404, 6.131], [1.165, 8.214, 6.537], [2.559, 4.74, 5.383], [1.379, 4.453, 7.887], [7.168, 10.091, 9.938], [2.693, 9.576, 13.017], [1.242, 4.994, 6.335], [0.971, 6.608, 6.366], [2.578, 6.636, 9.452], [9.228, 8.19, 12.253], [8.789, 10.251, 9.785], [5.04, 9.833, 11.597], [6.604, 4.009, 10.304], [9.262, 3.897, 6.795], [3.867, 6.323, 8.624], [2.718, 9.132, 10.353], [5.434, 0.229, 8.051], [4.122, 8.143, 6.236], [0.522, 7.461, 10.212], [6.134, 4.733, 8.925], [9.126, 5.378, 7.437], [7.634, 10.082, 6.394], [3.843, 5.244, 7.43], [2.216, 3.87, 20.161], [5.71, 6.437, 22.479], [5.708, 9.16, 22.285], [9.144, 8.797, 20.173], [9.209, 6.436, 22.477], [7.461, 3.95, 24.24], [0.52, 6.443, 18.823], [9.104, 7.177, 18.784], [9.212, 9.16, 22.286], [0.459, 1.51, 24.29], [9.209, 2.657, 23.867], [9.432, 3.681, 20.202], [7.45, 0.785, 18.653], [3.958, 3.951, 24.24], [9.207, 1.186, 22.477], [2.07, 5.954, 15.807], [3.958, 6.759, 24.292], [7.459, 1.509, 24.295], [7.256, 6.28, 18.897], [7.373, 7.661, 20.487], [0.479, 5.153, 20.61], [9.211, 7.906, 23.869], [0.46, 6.758, 24.292], [0.46, 9.201, 24.242], [8.564, 7.748, 15.301], [3.934, 6.433, 18.882], [6.256, 6.689, 14.636], [0.638, 2.109, 17.099], [3.912, 5.128, 20.631], [5.703, 7.498, 18.568], [0.489, 7.819, 20.314], [0.458, 3.951, 24.24], [2.21, 2.656, 23.867], [4.1, 0.936, 18.771], [7.63, 0.45, 12.368], [7.442, -0.246, 20.594], [7.459, 9.199, 24.242], [0.412, -0.249, 20.662], [3.735, 2.577, 20.068], [9.211, 3.91, 22.283], [9.1, -0.489, 18.542], [2.21, 9.159, 22.285], [5.71, 3.911, 22.284], [5.71, 1.186, 22.48], [0.708, 2.618, 20.086], [5.71, 2.657, 23.867], [7.459, 5.322, 22.766], [9.639, 1.295, 14.41], [7.519, 4.756, 20.404], [2.223, 5.085, 18.527], [2.21, 1.185, 22.477], [2.264, 0.003, 18.738], [3.96, 1.51, 24.293], [3.959, 0.07, 22.768], [5.515, 3.714, 20.147], [7.46, 6.758, 24.294], [2.208, 3.91, 22.284], [2.21, 7.906, 23.868], [5.984, 2.122, 19.126], [3.925, 7.799, 20.389], [0.458, 5.321, 22.766], [5.71, 7.907, 23.869], [0.458, 0.07, 22.767], [2.209, 6.437, 22.476], [3.959, 9.2, 24.243], [3.98, 6.282, 16.649], [4.001, -0.165, 20.63], [2.199, 9.028, 20.133], [9.813, 4.579, 18.379], [7.458, 0.071, 22.768], [3.959, 5.322, 22.766], [5.703, 8.874, 20.213], [6.919, 0.663, 16.62], [0.255, 0.92, 18.846], [0.363, 6.617, 16.695], [0.512, 9.206, 15.846], [5.285, 4.091, 15.318], [8.799, 1.959, 19.631], [2.075, 2.447, 16.291], [10.369, 7.834, 15.238], [5.25, 1.541, 14.485], [2.236, 7.624, 18.519], [9.202, 1.386, 12.081], [1.018, -0.054, 13.99], [5.522, 5.0, 18.688], [4.911, 5.78, 15.222], [3.377, 2.292, 17.404], [5.686, 0.194, 15.602], [8.835, 4.199, 16.906], [3.647, 5.909, 14.206], [10.702, 0.745, 12.181], [5.71, -0.348, 18.699], [7.472, 2.872, 14.688], [2.227, 1.381, 15.036], [4.375, 10.435, 16.576], [3.803, 1.923, 9.044], [8.116, 2.83, 17.355], [1.959, 4.075, 15.61]]}, "run_times": ["melt and quench of 2 cells with the learned potential PET-MAD, 64 runs (170 atoms): 2,165 to 5,495 s each on 4 vCPUs (AMD EPYC, Intel Xeon).", "r²SCAN relaxation, 128 runs (170 atoms): 115 to 897 s each on 16 vCPUs (AMD EPYC, Intel Xeon).", "HSE06 single point, 4 runs (170 atoms): 672 to 1,406 s each on 16 vCPUs (AMD EPYC, Intel Xeon)."]}